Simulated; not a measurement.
{"formula": "Ce5Mn2B6", "space_group": "R-3m", "property": "plasma frequency and Fermi velocity", "method": {"name": "r²SCAN", "program": "The DFT code and BoltzTraP2 26.3.1", "known_error": "In our tests on 28 metals, its plasma frequencies missed the measured ones by 13% in the median and were mostly too high, most of all in the magnets Fe and FeSn, at 1.7 and 2.6 times the measured."}, "notes": ["BoltzTraP2 interpolated the bands from 3114 irreducible k-points. The sums over the Fermi surface are at 300 K, without spin–orbit coupling. The plasma frequency is Drude's, unscreened. All electrons are taken to have one mean free path λ, which isn't calculated. Correlations that make electrons heavier are left out.", "These are the figures of the magnetic order that is given, and can change much with that order.", "Where Ce's 4f states lie at the Fermi level, their correlation can make the real velocity and plasma frequency far lower.", "The remaining notes are on the crystal's structure and ground state.", "r²SCAN leaves the 4f electron of trivalent Ce at the Fermi level, which can make an insulator a metal. A partly filled 4f shell has several states in r²SCAN, and a calculation can end in one that is up to 0.1 eV per atom above the lowest.", "r²SCAN can give a metal moments that are too large, or that the real one lacks, and can choose the wrong order."], "values": {"plasma_frequency_eV": 1.07, "rms_fermi_velocity_1e5_m_per_s": 0.89, "resistivity_times_mean_free_path_1e-16_ohm_m2": 50.1, "lowest_plasma_frequency_eV": 0.95, "highest_plasma_frequency_eV": 1.29, "resistivity_times_mean_free_path_along_best_axis_1e-16_ohm_m2": 47.7, "resistivity_times_mean_free_path_along_worst_axis_1e-16_ohm_m2": 55.7}, "structure": {"cell": {"a": 5.343, "c": 25.198}, "sites": [["Ce", "3a", 0, 0, 0], ["Ce", "6c", 0, 0, 0.2505], ["Ce", "6c", 0, 0, 0.4162], ["Mn", "6c", 0, 0, 0.1156], ["B", "18g", 0.3331, 0, 0.5]], "relaxed_in": "r²SCAN", "starting_structure": "a calculated one, made by putting other elements into a structure from the Materials Project or the Crystallography Open Database and relaxing it with the learned potential PET-OMat"}, "ground_state": {"method": "r²SCAN", "program": "dft", "energy_above_hull_meV_per_atom": 0, "magnetic_order": "antiferromagnetic"}, "notes_on_the_results": {"notes": ["The plasma frequency is 0.95 eV in the ab plane and 1.29 along c, with a root mean square of 1.07. On their own k-mesh, these sums have 0.89 states per eV and atom at the Fermi level.", "The resistivity times λ is 47.7 × 10⁻¹⁶ Ω m² in the ab plane and 55.7 along c, with a harmonic mean of 50.1."]}, "run_times": {"this_property": ["r²SCAN single point with band energies, 20 runs (26 atoms, 256 k-points, spin-polarised): from 5.7 min (bands at 72 k-points) to 77 min (bands at 355 k-points) on 16 vCPUs, summing to 7.8 h.", "BoltzTraP2, band interpolation and Boltzmann transport, 6 runs (26 atoms, 34 bands): from 5 s (24 irreducible k-points) to 94 s (3,114 irreducible k-points) on 4 vCPUs, summing to 2.4 min.", "Together these used 124 vCPU-hours."]}}